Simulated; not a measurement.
{"step": "W(N(CH3)2)* → W(CH3NCH2)* + H*", "face": "W(110)", "about": "Part of a network of reactions for the thermal atomic layer deposition of W on itself. The slab was cut from the crystal at rev-vdW-DF2's lattice (a = 3.172 Å), and is 6.7 Å thick, with its lowest 50% of atoms held. In rev-vdW-DF2's tests of this slab with Cl, CO and an adatom, a finer k-mesh than the energies' moved an energy of adsorption by up to 0.04 eV (2.1%), a wider cell (where the site was the same) by 0.010 eV (0.5%), and more held layers by 0.02 eV (0.8%), where the percentages are of those energies' mean size.", "method": "Plane-wave PAW DFT in our DFT code. rev-vdW-DF2 made the structures and vibrations, from starts that learned potentials proposed, and r²SCAN+rVV10, optB88-vdW and RPBE are single points on those structures. optB88-vdW is close kin to rev-vdW-DF2, so their agreement shows little, and RPBE has no dispersion, so it binds large fragments too weakly. A star marks what is adsorbed. Each fragment is alone in its cell on a clean face, where a film that grows is crowded and rough. Energies are electronic, with no zero-point energy unless they say so. The slab is W64, with its lowest 32 atoms held, in a cell of 1.14 nm² by 25 Å, with a dipole correction. Its k-mesh is 3×3 for structures and 3×3 for energies, which are extrapolated from a Gaussian smearing of 0.2 eV. Each energy had a search for lower electronic states. rev-vdW-DF2's also tested for a magnet, and the other methods have spin only where it found one. Wavenumbers are with the slab held still, so by the reduced mass the stretch of a bond to one of its atoms is too low, by up to about half where that atom is much the lighter. Reactants and products are each at their lowest found, and apart, from runs that aren't among those timed here. Atoms count as bonded within 1.22 times the sum of their covalent radii plus 0.1 Å, and hollows of different stacking aren't told apart.", "search": "The learned potential PET-MAD began 18 scans and 40 guesses with the bonds half made, and refined the lowest, which it also tried at 24 other places. Another learned potential climbed from 32 copies of the lowest tops. DFT tried 3 of the lowest paths, and a lower one may exist. Moves between sites and conformers are taken to be faster than the step. One calculator jumped between all these structures, which is the likely cause of any warning on its trajectory's energy.", "known_errors": ["Against 15 barriers of small molecules on Ru, Rh, Ir and NiAl, derived from measurements (three are those of functionals that match molecular beams, one of them RPBE), the mean absolute error was 0.41 eV (46% of the mean size) in rev-vdW-DF2, 0.50 (55%) in r²SCAN+rVV10, 0.35 (39%) in optB88-vdW and 0.16 (18%) in RPBE. On average rev-vdW-DF2 put the 7 from the gas 0.56 eV (77%) too low, the 5 splittings on the surface 0.29 eV (31%) too low and the 3 recombinations 0.28 eV (22%) too high. In rev-vdW-DF2, 29 differences between them of over 0.2 eV (0.87 on average) were 58% off, and 86% had the right sign. So rev-vdW-DF2 missed our pass mark (0.2 eV and 25%, with differences under 50% off and 85% right in sign). RPBE met it. Trends between faces are barely tested. No measured case had a halogen, a precursor or a large ligand, or was on Mo or a silicide.", "In all 26 whole reactions that were checked against tabulated enthalpies (of metal halides, carbonyls and RuO₄), all four methods put the way from the gaseous precursor to the film too far uphill, by a mean 1.6 to 1.9 eV a molecule (47% to 57% of the mean size). Their spread doesn't show this error, and how it's shared among the steps is unknown.", "A random 162 steps were searched again on PET-MAD alone, about three times as hard and from another seed. In rev-vdW-DF2 its top was over 0.1 eV lower (about 14% of a typical barrier) in 24, and that much higher in 11. Only 10 of the lower ones were converged saddles that lead to the products, and those were at most 0.5 eV lower.", "As a test of the program alone, VASP made r²SCAN+rVV10 single points on the same structures for 1099 steps of smaller fragments without spin. Its barriers differed from our DFT code's by a mean 0.004 eV (0.6% of their mean size), and by at most 0.03."], "outcome": "The top is a saddle that was converged on DFT's forces, with a negative curvature along its mode. DFT relaxations from its two sides gave the structures before and after it. Those could stop at 0.05 eV/Å, so either may be a shelf and no true minimum.", "top_above_the_reactants_eV": {"rev-vdW-DF2": 0.72, "r²SCAN+rVV10": 0.69, "optB88-vdW": 0.74, "RPBE": 0.61, "range": "0.13 eV, 19% of their mean size (0.05 eV without RPBE)"}, "reaction_energy_eV": {"rev-vdW-DF2": -0.74, "r²SCAN+rVV10": -0.97, "optB88-vdW": -0.58, "RPBE": -0.56, "range": "0.41 eV, 58% of their mean size (0.39 eV without RPBE)", "signs": "agree"}, "rates": {"about": "By transition-state theory, at kT/h over the highest in free energy of the top and the two sides, with no tunnelling, diffusion or count of equivalent paths. Where two fragments meet, a constant is per site, and is to be multiplied by both coverages. The adsorbate's atoms vibrate harmonically on a rigid slab, with imaginary modes and those under 50 cm⁻¹ raised to that, which understates the entropy of what is loosely bound.", "°C": [200, 300, 400], "forward": {"rev-vdW-DF2_zero_point_change_to_the_top_eV": -0.18, "rev-vdW-DF2_prefactor_over_the_top_at_300_°C_per_s": "1.0e+13", "log10_rate_constant_per_s": {"rev-vdW-DF2": [7.2, 8.3, 9.0], "r²SCAN+rVV10": [7.4, 8.5, 9.2], "optB88-vdW": [7.0, 8.1, 8.9], "RPBE": [8.3, 9.2, 9.8], "range": [1.3, 1.1, 0.9], "range_without_RPBE": [0.4, 0.4, 0.3]}}, "backward": {"rev-vdW-DF2_zero_point_change_to_the_top_eV": 0.0, "rev-vdW-DF2_prefactor_over_the_top_at_300_°C_per_s": "6.4e+13", "log10_rate_constant_per_s": {"rev-vdW-DF2": [-1.8, 1.0, 3.0], "r²SCAN+rVV10": [-4.0, -0.8, 1.4], "optB88-vdW": [-0.3, 2.2, 4.0], "RPBE": [1.3, 3.5, 5.1], "range": [5.3, 4.3, 3.7], "range_without_RPBE": [3.7, 3.0, 2.6]}}}, "in_rev-vdW-DF2": {"apart": {"W(N(CH3)2)*": "W to 4 W; N to 1 W", "W(CH3NCH2)*": "W to 4 W; C to 3 W; H to 1 W; N to 1 W", "H*": "H to 3 W"}, "along_the_path": {"before": {"eV_against_the_top_on_the_structures_mesh": -0.72, "parting_C2–H5_Å": 1.11, "bonded": "W to 4 W"}, "top": {"eV_against_the_top_on_the_structures_mesh": 0.0, "parting_C2–H5_Å": 1.56, "bonded": "W to 4 W; H to 1 W"}, "after": {"eV_against_the_top_on_the_structures_mesh": -0.46, "parting_C2–H5_Å": 3.45, "bonded": "W to 4 W; H to 2 W"}}, "at_the_top": {"bonds_to_the_slab_Å": {"W1–W(s)": [2.45, 2.6, 2.64, 3.14], "H5–W(s)": [2.03]}, "own_bonds_Å": {"W1–N6": 2.08, "C2–N6": 1.36, "N6–C7": 1.47}, "bader_charge_e": -0.23, "bader_charges_e": {"W1": 0.28, "C2": 0.42, "N6": -1.14, "C7": 0.3}, "work_function_eV": {"clean": 5.02, "with_it": 4.19}, "d_band_centre_of_the_bonded_atoms_when_clean_eV": 0.0, "largest_move_of_a_slab_atom_Å": 0.1, "wavenumbers_cm-1": "920i 57 66 105 117 166 175 184 212 301 371 509 612 787 928 1064 1069 1087 1164 1214 1293 1382 1420 1422 1446 2869 2955 2974 3007 3064", "structure_Å": "W1 0.00 0.00 1.90; C2 2.79 0.53 2.98; H3 2.63 1.60 2.78; H4 3.66 0.30 3.61; H5 3.46 0.11 1.64; N6 1.68 -0.24 3.10; C7 1.92 -1.55 3.71; H8 2.63 -2.13 3.10; H9 0.98 -2.12 3.77; H10 2.33 -1.43 4.73; W(s) -1.32 -1.22 0.02; W(s) -2.16 1.37 0.08; W(s) 1.40 -1.23 0.03; W(s) 0.56 1.43 -0.01; W(s) 3.30 1.37 0.06"}}, "run_times": ["a search for a fragment's poses with the learned potential PET-MAD (74 atoms): 270 s on 16 vCPUs (AMD EPYC).", "a search for a step's saddles with the learned potential PET-MAD (74 atoms): 489 s on 16 vCPUs (AMD EPYC).", "rev-vdW-DF2 search for a saddle and its ends in our DFT code, with the learned potential PET-MAD choosing the steps (74 atoms): 1,660 s on 16 vCPUs (AMD EPYC).", "rev-vdW-DF2 relaxation of a slab in our DFT code (64 atoms): 78 s on 16 vCPUs (Intel Xeon).", "rev-vdW-DF2 single point on a slab in our DFT code, with a search for lower electronic states, 3 runs (64 to 74 atoms): 122 to 348 s each on 16 vCPUs (AMD EPYC, Intel Xeon).", "r²SCAN+rVV10 single point on a slab in our DFT code, with a search for lower electronic states, 2 runs (64 to 74 atoms): 151 to 615 s each on 16 vCPUs (AMD EPYC, Intel Xeon).", "optB88-vdW single point on a slab in our DFT code, with a search for lower electronic states, 2 runs (64 to 74 atoms): 45 to 92 s each on 16 vCPUs (AMD EPYC, Intel Xeon).", "RPBE single point on a slab in our DFT code, with a search for lower electronic states, 2 runs (64 to 74 atoms): 29 to 291 s each on 16 vCPUs (AMD EPYC, Intel Xeon).", "searches for saddles and their ends with a learned potential, and not DFT (74 atoms): 21 s on one shared H100.", "rev-vdW-DF2 force constants of an adsorbate by finite differences in our DFT code, 2 runs (74 atoms): 1,204 to 1,593 s each on 16 vCPUs (AMD EPYC, Intel Xeon)."]}